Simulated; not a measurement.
{"formula": "CuZn2GaSe4", "space_group": "I-42m", "property": "band gap under pressure", "method": {"name": "r²SCAN, from cells of slightly less and more volume with the shape and atoms relaxed, at 0 K", "program": "dft", "known_error": "In our tests of r²SCAN on nine mostly stiff crystals without moments, the gap's dE/d ln V was on average 1.0 eV from the measured one and its dE/dP 7 meV per GPa, though a soft crystal's error per GPa can be many times that."}, "notes": ["The remaining notes are on the crystal's structure and ground state.", "r²SCAN puts Cu's and Ag's filled d levels too high, so such a compound's gap is typically 0.6 to 1.1 eV too narrow, and can close."], "values": {"gap_slope_with_pressure_meV_per_GPa": 71.7, "gap_slope_with_log_volume_eV": -4.83, "least_direct_gap_slope_with_log_volume_eV": -4.83, "hydrostatic_bulk_modulus_GPa": 67.4}, "structure": {"cell": {"a": 5.64, "c": 11.201}, "sites": [["Cu", "2a", 0, 0, 0], ["Zn", "4d", 0, 0.5, 0.25], ["Ga", "2b", 0, 0, 0.5], ["Se", "8i", 0.2492, 0.2492, 0.1225]], "relaxed_in": "r²SCAN", "starting_structure": "a calculated one from the Materials Project"}, "ground_state": {"method": "r²SCAN", "program": "dft", "energy_above_hull_meV_per_atom": 4, "band_gap_eV": 1.04, "magnetic_order": "none"}, "notes_on_the_results": {"notes": ["With 2% less and more volume (steps of 0.02 in ln V), and the shape and atoms relaxed, the pressure changes by +1.41 and −1.29 GPa, which is a bulk modulus of 67.4 GPa. Each 1% of volume changes a by 0.34% and c by 0.32%.", "The r²SCAN gap changes by +98 meV when squeezed and by −95 meV when stretched, so dE/d ln V is −4.83 eV and dE/dP is 71.7 meV per GPa.", "The gap stays direct, so the least direct gap has nearly the same slope."]}, "run_times": {"this_property": ["r²SCAN relaxation in a fixed cell, 5 runs (8 atoms, 200 k-points): from 20 s (2 steps) to 60 s (3 steps) on 4 vCPUs, summing to 2.8 min.", "r²SCAN single point with band energies, 3 runs (8 atoms, bands at 37 k-points): from 9 s (75 k-points) to 29 s (147 k-points) on 4 vCPUs (AMD EPYC), summing to 67 s.", "Together these used 16 vCPU-minutes."]}}